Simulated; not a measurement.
{"formula": "Na3ZrV2S6", "space_group": "C2/m", "property": "band gap", "method": {"name": "HSE06, without phonons or spin–orbit coupling", "program": "dft", "known_error": "In our tests on 44 magnetic insulators of 3d metals, HSE06 missed the measured gap, mostly an edge of absorption, by 0.7 eV on average, and was usually too wide."}, "notes": ["Whether the gap is direct is judged in the zone of the magnetic cell, which is twice as large as the crystal's primitive cell and folds its bands.", "HSE06 can open a false gap in a magnetic chalcogenide, pnictide or intermetallic compound of V, Cr, Fe, Co or Ni that is really a metal, or make a real gap far too wide: in one of our tests three times the measured one.", "The remaining notes are on the crystal's structure and ground state.", "r²SCAN can choose the wrong magnetic order, or give one to a crystal that really has none."], "caution": "The crystal's structure or ground state is in some doubt; see the notes after the results.", "values": {"band_gap_eV": 1.26, "gap_type": "direct", "least_direct_gap_eV": 1.26}, "structure": {"cell": {"a": 6.251, "b": 10.97, "c": 6.938, "beta": 107.66}, "sites": [["Na", "2a", 0, 0, 0], ["Na", "4g", 0, 0.3361, 0], ["Zr", "2d", 0, 0.5, 0.5], ["V", "4h", 0, 0.1722, 0.5], ["S", "4i", 0.2277, 0, 0.7099], ["S", "8j", 0.2436, 0.3305, 0.7158]], "relaxed_in": "r²SCAN", "starting_structure": "a calculated one from the Alexandria database"}, "ground_state": {"method": "r²SCAN", "program": "dft", "energy_above_hull_meV_per_atom": 0, "band_gap_eV": 0.44, "magnetic_order": "antiferromagnetic"}, "notes_on_the_results": {"notes": ["HSE06 was started in more than one way, since it can stay in whichever state of an open shell it begins with.", "The run that is given began from a filling of the orbitals that a search in PBEsol+U had found, with a U on the d or f orbitals in its semilocal first stage alone.", "It ends 0.5 meV per atom below the state that HSE06 reaches from r²SCAN's moments alone, on the same structure, though in another build of the DFT code.", "Its orbitals have less symmetry than the structure, which wasn't relaxed in that state.", "A distortion would probably widen the gap, and an edge may lie at only some of the k-points that the structure makes equivalent.", "Another state of the electrons lies only 0.5 meV per atom above this one in HSE06, and has a gap of about 1.1 eV, so the result hangs on a very small difference in energy.", "The remaining notes are on the crystal's structure and ground state.", "In its magnetic order, a distortion strains the crystal by up to 0.8% and shifts atoms by up to 0.08 Å, which is averaged out in the structure that is given."]}, "run_times": {"this_property": ["HSE06 single point with band energies (24 atoms, 18 k-points, bands at 6 k-points, spin-polarised): 1.7 min on 16 vCPUs (Intel Xeon).", "PBEsol+U single point (24 atoms, 8 k-points, spin-polarised): 48 s on 4 vCPUs (Intel Xeon).", "PBEsol+U single point (24 atoms, 8 k-points, spin-polarised): 18 s on 16 vCPUs (Intel Xeon).", "PBEsol+U search for the lowest filling of the orbitals (24 atoms, 8 k-points, spin-polarised, light settings): 5.2 min on 4 vCPUs (Intel Xeon).", "HSE06 single point with band energies (24 atoms, 18 k-points, bands at 6 k-points, spin-polarised): 27 min on 16 vCPUs (Intel Xeon).", "Together these used 8.2 vCPU-hours."]}}